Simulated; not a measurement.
{"formula": "LaRuRhSi2", "space_group": "I-4m2", "property": "Bader charges", "method": {"name": "r²SCAN, with Bader's analysis of the density", "program": "our DFT code", "known_error": "In our tests on over 100 crystals, our DFT code's and VASP's mean charges of an element differed by 0.01 e in the median, and by about 0.3 e at most, in perchlorates, where our DFT code's match a calculation with all the electrons."}, "notes": ["A Bader charge is not an oxidation state: in a salt it's usually smaller, and in an alloy it also counts how the atoms share the space.", "Our own script averages the atoms' charges, and gives any maximum of the density on a bond between two like atoms of a non-metal or metalloid to those atoms.", "Electrons between the atoms, as in an electride, count as an atom's unless the density has a maximum there."], "values": {"mean_charges_e": {"La": 1.59, "Ru": -0.95, "Rh": -1.05, "Si": 0.2}, "mean_basin_volumes_Å3": {"La": 20.4, "Ru": 19.3, "Rh": 19.2, "Si": 15.0}}, "structure": {"cell": {"a": 4.176, "c": 10.173}, "sites": [["La", "2a", 0, 0, 0], ["Ru", "2c", 0, 0.5, 0.25], ["Rh", "2d", 0, 0.5, 0.75], ["Si", "4e", 0, 0, 0.3642]], "relaxed_in": "r²SCAN", "starting_structure": "a calculated one from the Open Quantum Materials Database"}, "ground_state": {"method": "r²SCAN", "program": "our DFT code", "energy_above_hull_meV_per_atom": 0, "magnetic_order": "none"}, "run_times": {"this_property": ["Our DFT code, r²SCAN single point with Bader charges (5 atoms, 972 k-points): 25 s on 4 vCPUs (AMD EPYC)."]}}